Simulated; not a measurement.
{"film": "Rh", "face": "Rh(111)", "precursor": "Rh(hfac)(CO)2", "co_reactants": ["HCHO"], "abbreviations": {"Hhfac": "hexafluoroacetylacetone (enol), C5H2O2F6", "hfac": "hexafluoroacetylacetonate, C5HO2F6"}, "about": "A calculated cycle of thermal atomic layer deposition (ALD), in growth on one face of the film itself, so it says nothing of nucleation on another material. Its values are calculated, and use a measurement only where they say so. The precursor and the process may never have been tried, and volatility wasn't calculated. * marks an adsorbed species, (g) a gas and (s) a solid. Formulas show which atoms are joined, and no multiple bonds.", "caveat": "In rev-vdW-DF2's tests of this slab with Cl, CO and an adatom, a finer k-mesh than the energies' moved an energy of adsorption by up to 0.01 eV (0.6%), a wider cell (where the site was the same) by 0.04 eV (2.1%), and more held layers by 0.06 eV (3.0%), where the percentages are of those energies' mean size. The clean slab has no moment in rev-vdW-DF2, but r²SCAN+rVV10 has a magnetic state that is 3 meV an atom lower, which isn't used.", "series": ["Thermal ALD on Rh(111) with HCHO, in which the metal's precursor changes", "Thermal ALD on Rh(111) from Rh(hfac)(CO)2, in which the co-reactant changes", "Thermal ALD from Rh(hfac)(CO)2 and HCHO, in which the film or its face changes"], "conditions": "Rh(hfac)(CO)2 at 10 Pa for 2 s, then HCHO at 100 Pa for 10 s, each followed by 5 s in vacuum.", "method": {"slab": "The slab was cut from the crystal at rev-vdW-DF2's lattice (a = 3.811 Å), and is 6.6 Å thick, with its lowest 50% of atoms held.", "dft": "Plane-wave PAW DFT in our DFT code. Each adsorbed fragment and each step was calculated alone on a slab about 11 to 14 Å wide. Learned potentials proposed poses and paths, and rev-vdW-DF2 gave the structures and the adsorbates' harmonic vibrations. r²SCAN+rVV10, optB88-vdW and RPBE are single points on those. optB88-vdW is close kin to rev-vdW-DF2, so their agreement shows little. RPBE has no dispersion, and can leave a molecule unbound on those structures, which acts as a false barrier to its landing, so its kinetics means little for bulky precursors.", "network": "The steps were listed by rule: the loss of each ligand, the scissions of small fragments, chosen transfers of H and of ligands, and the ways to volatile products. A step outside that list may be faster. A metal complex or silane that any of our cycles doses is taken only in the pose in which it lands, even where a step makes it on the face. Some have a form that is lower by 0.2 to about 2 eV, so such a step can be far too slow. A larger ligand breaks down only by the one or two routes that a rough search with the learned potential PET-MAD found easiest, and takes H in one order. That choice matters: for one Ru precursor, adding other cycles' carbon fragments cut the growth 7 to 600 times, and the precursor's own deposition thousands of times.", "rates": "Harmonic transition-state theory, on the adsorbates' own modes less a saddle's lowest, with those under 50 cm⁻¹ raised to that, and ideal gases with their full entropy. There's no tunnelling, and equivalent paths count once. Diffusion and a molecule's landing in its adsorbed state are assumed to have no barrier. An atom joins or leaves a solid, with no barrier, as a bare adatom. On a flat face a lone one usually lies well above the solid, so the last ligand may leave more easily at a real step or island. A metal atom can also do so with one of the face's O, as at a kink, and in a further run with one halogen. Either can give etching, which may or may not be real. Where DFT's layers of a compound film's own elements, or of Al or Zn, gather into islands, atoms also pass straight between those and the solids, which can speed etching as well as growth, though a step's values are a lone adatom's. Other atoms first have to leave theirs.", "simulation": "Our own mean-field rate equations, with 15 sites a nm² and nothing fitted to measurements, ran from the clean face for up to 100 cycles. Residues can go on building up for thousands, so even a growth that isn't marked as still changing may later fall, or stop. By-products never return, one with a metal, Si or B but no C or H leaves no faster than its vapour pressure in that functional allows (where it isn't also a reactant, and the calculated solids and 100 Pa of O2 can make it up; RPBE's is often many powers of ten above the others', and can give false etching), and the face keeps its structure. In a cycle, residues stay on top and block the face, and a solid that their chemical potentials favour is only noted. The precursor was also run by itself, on the steps that all its cycles on this face share, and once more with its metal's carbides, nitrides, oxides and phosphides free to grow and one atomic layer of the film within reach. Any carbon of its own can also become graphite, with no barrier, in a third such run, and in no other. In those three its own O, and its N except on a nitride, are crowded as its other fragments are. No other solid has a surface of its own, so the model can miss the growth of an oxide that ends a real window. The cycles ended sooner only where they repeated exactly, or were very slow to integrate. Any others are marked as still changing if their deposit varied by over 5% plus 0.005 atoms a nm² in the last 30, unless they swing. A swing's mean can depend on the time steps. Bare foreign adatoms that are under 1e-20 a site name no solid, unless the face also holds islands of them, or bare carbon chains.", "crowding": "A fragment's binding weakens as in DFT's layers of it, or of one with the same two or more atoms other than H, and steeply beyond the densest, which a small cell can make too sharp for a large ligand. Any other, and NH3, is raised by the layer's spreading pressure times its van der Waals footprint, and if it's volatile by at most its binding. Any attraction in DFT's layers is left out, unless single atoms gather into islands. A gas with a calculated vapour pressure counts as volatile above 1e-4 Pa, a sharp switch that can itself start or stop the growth. Only this cycle's own layers lend their curves, so another cycle on this face may crowd the same fragment differently. A molecule that may lie on top of the layer takes almost no room, so one that evaporates slowly can pile up past a layer. A metal complex's saddle is raised as its reactants are, and any other by the mean of its two sides. There are no hydrogen bonds between unlike species, so NH3 and H2O are hindered too much. In 5678 of our rev-vdW-DF2 calculations of a fragment or a saddle in a layer of another, made after this rule was chosen, the mean rise was 0.52 eV, and 0.80 eV by this rule, whose mean error was 0.50 eV (77% of the rises' mean size). 40% of those layers were of O, CO, Cl or F, and 75% on pure metals. A full layer can jam, since a step's products need their whole size in it, which can give a false lack of growth. Growth can be very sensitive to those sizes: making one residue 7% smaller cut one cycle's a hundredfold, and giving fragments that differ only in H their own sizes, in place of one, moved some onsets by over 200 K, in several functionals alike. The model also assumes that H crowds only H, that bare metal atoms crowd only each other, that a co-reactant's own O, N, halogen, Si, B, Al or Zn species crowd only each other (but for O beside a halide or oxide precursor), and that all the rest crowd each other. In DFT's layers those groups do crowd each other. The assumption stands in for a real layer's defects and for reactions on top of it, so the groups' amounts can add up to more than a real face holds. One further run has a single group. Where a layer was calculated in two cells, and its lone fragment binds more strongly in the wider one than in the narrower, that gain is left out, as is any smaller repulsion."}, "checks_against_measurements": ["This model missed our pass mark against published processes (70% of each outcome right, and temperatures within 50 K, better than guessing their median and 75% in order). So did an earlier version, whose cases guided its changes. It ran at its own doses, on flat faces, and is fitted to no case, but wasn't built blind to any. Growth counted, self-limited or not, at any temperature that the paper tried, unless one foreign solid stayed favoured. The figures are rev-vdW-DF2's. Its new cases are too few for a pass. Of 6 processes that grew the metal, it grew it in 3, but all of those are just old cases with one more dose. In 6 that grew an oxide or a nitride, it grew no metal, but nothing else either. For 7 precursors, its temperatures of decomposition were a mean 219 K from the published ones (42% of the absolute temperature; +162 K with its sign), or 120 K (23%; +40 K) if their carbon can become graphite, against 85 K for guessing their median. Many of the published ones are only upper bounds, and one is disputed. On the old cases, which are no test of the changes, it grew the metal in 19 of the 24 that did (RPBE in 4, and rev-vdW-DF2 in 2 if every adsorbate crowds every other), and wrongly in 3 of the 11 that didn't. It was off by 78 K (16%; +58 K) in 18 lowest reported temperatures of growth, against 47 K for guessing, and by 267 K (50%; +255 K) in 8 of decomposition, or 126 K (24%; +37 K) with graphite, against 86 K. Temperatures outside 50 to 650 °C count as those ends, and without graphite 9 of the 15 precursors didn't decompose below 650 °C. Most of the processes that grew the metal burn the ligands of Ru, Rh or Ir, and none confirms the model's growth from a chloride, or of a silicide or an aluminide.", "Against the tabulated enthalpies of 26 whole reactions of 12 precursors (halides, carbonyls and RuO₄), for each molecule of precursor, the mean absolute error was 1.57 eV (47% of the mean size) in rev-vdW-DF2, 1.59 (47%) in r²SCAN+rVV10, 1.94 (57%) in optB88-vdW and 1.76 (52%) in RPBE. Every one was too far uphill in every method, so the methods' spread doesn't show this error. VASP repeated three of them in all but RPBE, and was a further 0.05 to 0.36 eV uphill (2% to 13% of the error). In rev-vdW-DF2, 93 differences between them of over 0.3 eV (5.1 on average) were 15% off, and 95% had the right sign. So rev-vdW-DF2 missed our pass mark (0.5 eV and 15%). For 3 that burn two precursors' ligands, the mean absolute error was 5.53 eV (8.9% of the mean size) in rev-vdW-DF2, 4.46 (7.1%) in r²SCAN+rVV10, 5.67 (9.1%) in optB88-vdW and 4.88 (7.8%) in RPBE. So rev-vdW-DF2 missed our pass mark (the same).", "Against 15 barriers of small molecules on Ru, Rh, Ir and NiAl, derived from measurements (three are those of functionals that match molecular beams, one of them RPBE), the mean absolute error was 0.41 eV (46% of the mean size) in rev-vdW-DF2, 0.50 (55%) in r²SCAN+rVV10, 0.35 (39%) in optB88-vdW and 0.16 (18%) in RPBE. On average rev-vdW-DF2 put the 7 from the gas 0.56 eV (77%) too low, the 5 splittings on the surface 0.29 eV (31%) too low and the 3 recombinations 0.28 eV (22%) too high. In rev-vdW-DF2, 29 differences between them of over 0.2 eV (0.87 on average) were 58% off, and 86% had the right sign. So rev-vdW-DF2 missed our pass mark (0.2 eV and 25%, with differences under 50% off and 85% right in sign). RPBE met it. Trends between faces are barely tested. No measured case had a halogen, a precursor or a large ligand, or was on Mo or a silicide.", "Against 9 binding energies of H, O and small molecules on Ru, Rh and Ir, derived from measurements, the mean absolute error was 0.33 eV (29% of the mean size) in rev-vdW-DF2, 0.49 (43%) in r²SCAN+rVV10, 0.33 (29%) in optB88-vdW and 0.29 (25%) in RPBE. In rev-vdW-DF2, all of them were too strong. RPBE's error is mostly that of NH₃ and two alkanes, which it binds too weakly or not at all. In rev-vdW-DF2, 7 differences between them of over 0.2 eV (0.61 on average) were 25% off, and 100% had the right sign. So rev-vdW-DF2 missed our pass mark (0.2 eV and 25%, with differences under 50% off and 85% right in sign). Trends between faces are barely tested. No measured case had a halogen, a precursor or a large ligand, or was on Mo or a compound."], "this_network": {"fragments": 57, "steps": {"with a saddle": 84, "with an estimated top": 1, "dropped, since a fragment of theirs falls apart by itself": 1}, "layers": 12}, "how_steps_are_given": "Each functional's list is the reaction energy and the barrier (electronic, in eV), and log10 of the rate constant per second at 200, 300 and 400 °C. All are for the bare face, and count from reactants that lie apart, so crowding changes them. A rate is the constant times each reactant's coverage, and a landing's is for one site at its dose's pressure. The bonds and the prefactor are rev-vdW-DF2's, and the prefactor goes with the electronic barrier at 300 °C. The lists of fastest steps rank only scissions, chosen transfers and desorption, and not additions or most other reverse steps, which may be faster.", "cycle": {"simulation": "rev-vdW-DF2's at 275 °C", "outcome": "self-limited growth, with solid C favoured", "its last cycle's balance for each Rh atom, to two figures, without traces but with side reactions, which an endless supply of gas can make huge": "Rh(hfac)(CO)2(g) + 150000 HCHO(g) → Rh(s) + 2 CF3CHO(g) + 0.18 C2H4(g) + 0.27 C2H2(g) + 150000 CO(g) + 150000 H2(g) + 0.096 CH4(g)", "route": "One closed route along that cycle's net flows, for one unit of Rh. Others run beside it, so its net reaction needn't be the balance.", "net": {"reaction": "Rh(hfac)(CO)2(g) + 5/4 HCHO(g) → Rh(s) + 2 CF3CHO(g) + 1/2 C2H2(g) + 13/4 CO(g) + 1/4 H2(g)", "electronic energy, and free energy at 200, 300 and 400 °C with each gas at 1 bar, in eV": {"rev-vdW-DF2": [3.78, 0.54, -0.07, -0.67], "r²SCAN+rVV10": [4.1, 0.86, 0.25, -0.35], "optB88-vdW": [3.71, 0.47, -0.14, -0.74], "RPBE": [3.24, 0.0, -0.61, -1.21]}, "agreement": "The functionals disagree on the sign at 300 °C, where they differ by up to 0.86 eV, or 321% of its mean size.", "by_other_methods": {"about": "Enthalpy at 298 K, partly from measurement. The gases and the solid's free atoms are in each method, in Gaussians, with rev-vdW-DF2's vibrations. The atoms condense by their elements' measured enthalpies of sublimation (CRC Handbook, 2000), and a compound forms from its elements in rev-vdW-DF2. It has no spin–orbit coupling, whose lowering of a heavy atom would put deposition further downhill. No rate or simulation uses it. Against the tabulated enthalpies of 12 reductions of gaseous halides and oxides by H₂, the mean absolute error was 0.46 eV (20% of the mean size) in ωB97M-V, 0.55 (23%) in ωB97M(2) and 0.35 (15%) in CCSD(T). So ωB97M-V missed our pass mark (0.5 eV and 15%). On the 26 reactions by which the slabs' methods were checked, the mean absolute error was 0.72 eV (21% of the mean size) in ωB97M-V, 0.85 (25%) in ωB97M(2) and 0.32 (9.4%) in CCSD(T). On the 3 that burn ligands, the mean absolute error was 1.68 eV (2.7% of the mean size) in ωB97M-V, 1.68 (2.7%) in ωB97M(2) and 0.32 (2.1%) in CCSD(T) (on the 1 that gave a value). No scored case had Rh or Ir.", "enthalpy_at_25_°C_eV": {"CCSD(T)": 2.18, "ωB97M-V": 1.93, "ωB97M(2)": 2.44}}}, "doses": [{"dose": "Rh(hfac)(CO)2", "sum": "Rh(hfac)(CO)2(g) + 3/2 C* → Rh(s) + 2 CC(CF3)O* + 2 CO(g) + 1/4 H2(g) + 1/2 CH*", "steps": [{"step": "Rh(hfac)(CO)2(g) → Rh(hfac)(CO)2*", "rev-vdW-DF2": [-3.38, 0.0, 3.6, 3.6, 3.5], "r²SCAN+rVV10": [-4.25, 0.0, 3.6, 3.6, 3.5], "optB88-vdW": [-3.41, 0.0, 3.6, 3.6, 3.5], "RPBE": [-0.41, 0.0, 1.5, 0.8, 0.3]}, {"step": "Rh(hfac)(CO)2* → Rh(hfac)(CO)* + CO*", "rev-vdW-DF2": [0.09, 0.4, 9.3, 10.0, 10.6], "r²SCAN+rVV10": [0.2, 0.44, 8.9, 9.7, 10.3], "optB88-vdW": [0.09, 0.38, 9.5, 10.2, 10.7], "RPBE": [-0.15, 0.27, 10.7, 11.2, 11.6], "bonds_at_the_saddle": "Rh–C 2.93 Å", "log10_prefactor": 13.5}, {"step": "Rh(hfac)(CO)* → Rh(CO)* + hfac*", "rev-vdW-DF2": [0.21, 5.8, 7.0, 7.9], "r²SCAN+rVV10": [0.14, 0.6, 6.5, 7.6, 8.3], "optB88-vdW": [0.28, 0.72, 5.1, 6.4, 7.4], "RPBE": [0.25, 0.81, 4.2, 5.7, 6.7], "bonds_at_the_saddle": "Rh–O 2.77 Å", "log10_prefactor": 12.8}, {"step": "hfac* → CHC(CF3)O* + CF3CO*", "rev-vdW-DF2": [-0.02, 0.72, 6.4, 7.7, 8.6], "r²SCAN+rVV10": [-0.02, 0.78, 5.7, 7.1, 8.1], "optB88-vdW": [0.06, 0.77, 5.8, 7.2, 8.2], "RPBE": [-0.26, 0.6, 7.7, 8.8, 9.5], "bonds_at_the_saddle": "C–C 1.93 Å", "log10_prefactor": 14.0}, {"step": "CHC(CF3)O* → CC(CF3)O* + H*", "rev-vdW-DF2": [-0.05, 0.52, 8.6, 9.4, 10.0], "r²SCAN+rVV10": [-0.11, 0.52, 8.7, 9.5, 10.0], "optB88-vdW": [0.02, 0.59, 7.9, 8.8, 9.5], "RPBE": [-0.01, 0.57, 8.1, 9.0, 9.6], "bonds_at_the_saddle": "C–H 1.61 Å", "log10_prefactor": 14.0}, {"step": "CF3CO* + C* → CC(CF3)O*", "rev-vdW-DF2": [0.1, 0.79, 4.4, 5.9, 7.0], "r²SCAN+rVV10": [0.23, 0.9, 3.2, 4.9, 6.1], "optB88-vdW": [0.08, 0.78, 4.5, 6.0, 7.0], "RPBE": [-0.02, 0.68, 5.6, 6.9, 7.8], "bonds_at_the_saddle": "C–C 2.03 Å", "log10_prefactor": 12.9}, {"step": "Rh(CO)* → Rh* + CO*", "rev-vdW-DF2": [0.14, 0.35, 9.2, 9.9, 10.3], "r²SCAN+rVV10": [0.17, 0.31, 9.6, 10.2, 10.6], "optB88-vdW": [0.18, 0.34, 9.3, 9.9, 10.4], "RPBE": [0.25, 0.42, 8.5, 9.3, 9.8], "bonds_at_the_saddle": "Rh–C 2.54 Å", "log10_prefactor": 12.9}, {"step": "CO* → CO(g)", "times": "2", "rev-vdW-DF2": [2.1, 2.1, -5.7, -1.9, 0.7], "r²SCAN+rVV10": [2.3, 2.3, -7.8, -3.7, -0.8], "optB88-vdW": [2.0, 2.0, -4.6, -1.0, 1.5], "RPBE": [1.58, 1.58, -0.2, 2.7, 4.6], "log10_prefactor": 16.6}, {"step": "C* + H* → CH*", "times": "1/2", "rev-vdW-DF2": [-0.28, 0.74, 5.5, 6.9, 7.8], "r²SCAN+rVV10": [-0.17, 0.82, 4.7, 6.2, 7.3], "optB88-vdW": [-0.35, 0.74, 5.5, 6.9, 7.9], "RPBE": [-0.37, 0.73, 5.6, 7.0, 8.0], "bonds_at_the_saddle": "C–H 1.61 Å", "log10_prefactor": 13.4}, {"step": "2 H* → H2*, with no saddle by assumption", "times": "1/4", "note": "Many starts of H2* fell apart as they relaxed on the learned potential PET-MAD, so the simulation lets it split and rejoin with no saddle, beside any path that has one. DFT didn't test that.", "reaction_energy_eV": {"rev-vdW-DF2": 0.57, "r²SCAN+rVV10": 0.62, "optB88-vdW": 0.53, "RPBE": 0.53}}, {"step": "H2* → H2(g)", "times": "1/4", "rev-vdW-DF2": [0.47, 0.47, 9.4, 10.2, 10.7], "r²SCAN+rVV10": [0.65, 0.65, 7.4, 8.6, 9.3], "optB88-vdW": [0.39, 0.39, 10.3, 10.9, 11.3], "RPBE": [0.22, 0.22, 12.0, 12.3, 12.6], "log10_prefactor": 14.3}, {"step": "Rh* → Rh(s)", "reaction_energy_eV": {"rev-vdW-DF2": -1.55, "r²SCAN+rVV10": -1.62, "optB88-vdW": -1.47, "RPBE": -1.36}}]}, {"dose": "HCHO", "sum": "2 CC(CF3)O* + 5/4 HCHO(g) + 1/2 CH* → 2 CF3CHO(g) + 1/2 C2H2(g) + 5/4 CO(g) + 3/2 C*", "steps": [{"step": "CC(CF3)O* → CF3CO* + C*", "times": "2", "rev-vdW-DF2": [-0.1, 0.69, 6.0, 7.2, 8.1], "r²SCAN+rVV10": [-0.23, 0.67, 6.2, 7.4, 8.2], "optB88-vdW": [-0.08, 0.71, 5.8, 7.0, 7.9], "RPBE": [0.02, 0.7, 5.9, 7.1, 8.0], "bonds_at_the_saddle": "C–C 2.03 Å", "log10_prefactor": 13.3}, {"step": "HCHO(g) → HCHO*", "times": "5/4", "rev-vdW-DF2": [-1.13, 0.0, 5.2, 5.1, 5.1], "r²SCAN+rVV10": [-1.4, 0.0, 5.2, 5.1, 5.1], "optB88-vdW": [-1.11, 0.0, 5.2, 5.1, 5.1], "RPBE": [-0.34, 0.0, 3.7, 3.3, 3.1]}, {"step": "HCHO* → HCO* + H*", "times": "5/4", "rev-vdW-DF2": [-0.52, 0.13, 13.0, 13.0, 13.1], "r²SCAN+rVV10": [-0.57, 0.11, 13.0, 13.1, 13.1], "optB88-vdW": [-0.43, 0.22, 12.1, 12.3, 12.5], "RPBE": [-0.49, 0.14, 13.0, 13.0, 13.1], "bonds_at_the_saddle": "C–H 1.40 Å", "log10_prefactor": 14.2}, {"step": "HCO* → CO* + H*", "times": "5/4", "rev-vdW-DF2": [-1.08, 0.34, 10.3, 10.8, 11.2], "r²SCAN+rVV10": [-1.15, 0.31, 10.7, 11.2, 11.5], "optB88-vdW": [-1.01, 0.39, 9.8, 10.4, 10.9], "RPBE": [-1.15, 0.35, 10.2, 10.8, 11.2], "bonds_at_the_saddle": "C–H 1.19 Å", "log10_prefactor": 13.9}, {"step": "CF3CO* + H* → CF3CHO*", "times": "2", "rev-vdW-DF2": [0.45, 0.7, 4.9, 6.3, 7.2], "r²SCAN+rVV10": [0.49, 0.74, 4.5, 5.9, 6.9], "optB88-vdW": [0.36, 0.69, 5.0, 6.3, 7.3], "RPBE": [0.43, 0.67, 5.2, 6.5, 7.4], "bonds_at_the_saddle": "C–H 1.38 Å", "log10_prefactor": 12.4}, {"step": "CF3CHO* → CF3CHO(g)", "times": "2", "rev-vdW-DF2": [1.24, 1.24, 5.6, 7.7, 9.2], "r²SCAN+rVV10": [1.63, 1.63, 1.5, 4.4, 6.4], "optB88-vdW": [1.29, 1.29, 5.1, 7.4, 8.9], "RPBE": [0.15, 0.15, 13.0, 13.1, 13.1], "log10_prefactor": 18.7}, {"step": "CO* → CO(g)", "times": "5/4", "values": "as above"}, {"step": "CH* + C* → CHC*", "times": "1/2", "rev-vdW-DF2": [0.45, 1.33, -1.1, 1.3, 3.1], "r²SCAN+rVV10": [0.57, 1.42, -2.1, 0.5, 2.4], "optB88-vdW": [0.45, 1.31, -1.0, 1.5, 3.2], "RPBE": [0.42, 1.3, -0.8, 1.6, 3.3], "bonds_at_the_saddle": "C–C 2.29 Å", "log10_prefactor": 13.0}, {"step": "CHC* + H* → C2H2*", "times": "1/2", "rev-vdW-DF2": [-0.27, 0.7, 6.0, 7.3, 8.3], "r²SCAN+rVV10": [-0.17, 0.75, 5.4, 6.8, 7.8], "optB88-vdW": [-0.4, 0.7, 6.0, 7.3, 8.3], "RPBE": [-0.39, 0.7, 6.0, 7.3, 8.2], "bonds_at_the_saddle": "C–H 1.61 Å", "log10_prefactor": 13.5}, {"step": "C2H2* → C2H2(g)", "times": "1/2", "rev-vdW-DF2": [2.86, 2.86, -13.0, -7.8, -4.2], "r²SCAN+rVV10": [3.15, 3.15, -16.1, -10.4, -6.4], "optB88-vdW": [2.71, 2.71, -11.5, -6.6, -3.1], "RPBE": [2.1, 2.1, -5.0, -1.2, 1.5], "log10_prefactor": 17.3}]}]}, "competing_reactions": {"fastest_steps_of_each_reactant_and_ligand": {"Rh(hfac)(CO)2*": [{"step": "Rh(hfac)(CO)2* → Rh(hfac)(CO)* + CO*", "values": "as above"}, {"step": "Rh(hfac)(CO)2* → Rh(CO)2* + hfac*", "rev-vdW-DF2": [0.13, 0.87, 3.9, 5.5, 6.6], "r²SCAN+rVV10": [0.09, 0.89, 3.7, 5.3, 6.4], "optB88-vdW": [0.23, 0.9, 3.6, 5.2, 6.4], "RPBE": [0.11, 0.88, 3.8, 5.4, 6.5], "bonds_at_the_saddle": "Rh–O 2.37 Å", "log10_prefactor": 13.1}, {"step": "Rh(hfac)(CO)2* → Rh(CF3C(O)CC(CF3)O)(CO)2* + H*", "rev-vdW-DF2": [0.29, 1.36, 0.4, 2.7, 4.3], "r²SCAN+rVV10": [0.29, 1.48, -0.8, 1.7, 3.5], "optB88-vdW": [0.41, 1.49, -0.9, 1.6, 3.4], "RPBE": [0.26, 1.28, 1.3, 3.4, 5.0], "bonds_at_the_saddle": "C–H 1.58 Å", "log10_prefactor": 14.7}, {"step": "Rh(hfac)(CO)2* → Rh(hfac)(CO)2(g)", "rev-vdW-DF2": [3.38, 3.38, -16.6, -10.3, -5.9], "r²SCAN+rVV10": [4.25, 4.25, -25.9, -17.9, -12.4], "optB88-vdW": [3.41, 3.41, -16.9, -10.5, -6.1], "RPBE": [0.41, 0.41, 13.0, 13.1, 13.1], "log10_prefactor": 19.5}], "HCHO*": [{"step": "HCHO* → HCO* + H*", "values": "as above"}, {"step": "HCHO* → HCHO(g)", "rev-vdW-DF2": [1.13, 1.13, 6.0, 7.9, 9.3], "r²SCAN+rVV10": [1.4, 1.4, 3.2, 5.6, 7.3], "optB88-vdW": [1.11, 1.11, 6.2, 8.1, 9.4], "RPBE": [0.34, 0.34, 13.0, 13.1, 13.1], "log10_prefactor": 17.9}, {"step": "HCHO* → CH2* + O*", "rev-vdW-DF2": [-0.33, 1.1, 2.1, 4.1, 5.5], "r²SCAN+rVV10": [-0.43, 1.14, 1.7, 3.7, 5.2], "optB88-vdW": [-0.24, 1.08, 2.3, 4.2, 5.6], "RPBE": [-0.23, 1.13, 1.8, 3.9, 5.3], "bonds_at_the_saddle": "C–O 2.04 Å", "log10_prefactor": 13.8}], "CO*": [{"step": "CO* → CO(g)", "values": "as above"}, {"step": "CO* → C* + O*", "rev-vdW-DF2": [0.96, 2.8, -16.9, -11.8, -8.2], "r²SCAN+rVV10": [0.79, 2.83, -17.2, -12.1, -8.4], "optB88-vdW": [1.0, 2.84, -17.4, -12.2, -8.5], "RPBE": [1.24, 3.04, -19.5, -13.9, -10.0], "bonds_at_the_saddle": "C–O 1.86 Å", "log10_prefactor": 12.8}], "hfac*": [{"step": "hfac* → CHC(CF3)O* + CF3CO*", "values": "as above"}, {"step": "hfac* → CF3C(O)CC(CF3)O* + H*", "rev-vdW-DF2": [0.19, 0.84, 6.0, 7.4, 8.3], "r²SCAN+rVV10": [0.27, 0.91, 5.3, 6.8, 7.8], "optB88-vdW": [0.23, 0.94, 5.0, 6.5, 7.6], "RPBE": [-0.14, 0.83, 6.2, 7.5, 8.4], "bonds_at_the_saddle": "C–H 1.66 Å", "log10_prefactor": 14.8}]}, "the_precursor_alone": {"about": "One dose and purge of the precursor on the clean face at 400 °C, in rev-vdW-DF2's simulation.", "gases_given_off_less_taken_up_per_nm2": {"CO(g)": 10, "Rh(hfac)(CO)2(g)": -3.1, "CF3CHO(g)": 2.0, "HF(g)": 0.38, "H2(g)": 0.37}, "left_on_each_nm2": {"CF*": 5.8, "F*": 2.0, "CF3*": 1.5}, "one_of_its_routes": "Rh(hfac)(CO)2(g) → Rh(s) + CF3CHO(g) + 1/2 CF3* + 3 CO(g) + 3/2 CF*", "steps": [{"step": "Rh(hfac)(CO)2(g) → Rh(hfac)(CO)2*", "values": "as above"}, {"step": "Rh(hfac)(CO)2* → Rh(hfac)(CO)* + CO*", "values": "as above"}, {"step": "Rh(hfac)(CO)* → Rh(CO)* + hfac*", "values": "as above"}, {"step": "hfac* → CF3C(O)CC(CF3)O* + H*", "values": "as above"}, {"step": "CF3C(O)CC(CF3)O* → CC(CF3)O* + CF3CO*", "rev-vdW-DF2": [-0.26, 0.64, 6.4, 7.5, 8.3], "r²SCAN+rVV10": [-0.39, 0.61, 6.8, 7.8, 8.5], "optB88-vdW": [-0.15, 0.74, 5.4, 6.7, 7.6], "RPBE": [-0.13, 0.85, 4.2, 5.6, 6.7], "bonds_at_the_saddle": "C–C 1.95 Å", "log10_prefactor": 13.1}, {"step": "CC(CF3)O* → CF3CO* + C*", "values": "as above"}, {"step": "CF3CO* + H* → CF3CHO*", "values": "as above"}, {"step": "CF3CHO* → CF3CHO(g)", "values": "as above"}, {"step": "CF3CO* → CF3* + CO*", "rev-vdW-DF2": [-0.88, 1.38, -0.8, 1.7, 3.5], "r²SCAN+rVV10": [-0.92, 1.41, -1.0, 1.5, 3.3], "optB88-vdW": [-0.89, 1.4, -0.9, 1.6, 3.4], "RPBE": [-0.99, 1.37, -0.7, 1.8, 3.6], "bonds_at_the_saddle": "C–C 2.02 Å", "log10_prefactor": 13.9}, {"step": "CF3* → CF2* + F*", "times": "1/2", "rev-vdW-DF2": [-0.09, 0.35, 9.2, 9.8, 10.3], "r²SCAN+rVV10": [-0.21, 0.34, 9.3, 9.9, 10.3], "optB88-vdW": [-0.09, 0.34, 9.3, 9.9, 10.4], "RPBE": [0.11, 0.45, 8.1, 8.9, 9.5], "bonds_at_the_saddle": "C–F 1.94 Å", "log10_prefactor": 12.9}, {"step": "Rh(CO)* → Rh* + CO*", "values": "as above"}, {"step": "CF2* → CF* + F*", "times": "1/2", "rev-vdW-DF2": [-0.68, 0.38, 9.0, 9.7, 10.2], "r²SCAN+rVV10": [-0.83, 0.38, 9.0, 9.7, 10.2], "optB88-vdW": [-0.67, 0.36, 9.2, 9.8, 10.3], "RPBE": [-0.57, 0.43, 8.5, 9.2, 9.8], "bonds_at_the_saddle": "F–C 1.85 Å", "log10_prefactor": 13.0}, {"step": "CO* → CO(g)", "times": "3", "values": "as above"}, {"step": "C* + F* → CF*", "rev-vdW-DF2": [-0.44, 1.05, 1.6, 3.5, 4.9], "r²SCAN+rVV10": [-0.21, 1.28, -0.8, 1.5, 3.2], "optB88-vdW": [-0.41, 1.06, 1.5, 3.4, 4.8], "RPBE": [-0.61, 0.95, 2.6, 4.4, 5.6], "bonds_at_the_saddle": "C–F 1.92 Å", "log10_prefactor": 12.8}, {"step": "Rh* → Rh(s)", "values": "as above"}]}, "by_thermodynamics": {"about": "Each reactant's most favourable overall reaction by itself or with the film, whatever its rate, among the calculated solids and this network's gases, by rev-vdW-DF2's free energy at 300 °C.", "Rh(hfac)(CO)2": {"reaction": "Rh(hfac)(CO)2(g) → RhF3(s) + 4 C(s) + CHF3(g) + 2 CO2(g)", "electronic energy, and free energy at 200, 300 and 400 °C with each gas at 1 bar, in eV": {"rev-vdW-DF2": [-2.44, -3.49, -3.69, -3.89], "r²SCAN+rVV10": [-2.92, -3.97, -4.17, -4.37], "optB88-vdW": [-2.77, -3.82, -4.02, -4.22], "RPBE": [-1.55, -2.6, -2.8, -3.0]}, "agreement": "The functionals agree on the sign at 300 °C, where they differ by up to 1.37 eV, or 37% of its mean size."}, "HCHO": {"reaction": "HCHO(g) → 1/2 CO2(g) + 1/2 CH4(g)", "electronic energy, and free energy at 200, 300 and 400 °C with each gas at 1 bar, in eV": {"rev-vdW-DF2": [-1.35, -1.21, -1.19, -1.17], "r²SCAN+rVV10": [-1.45, -1.31, -1.29, -1.28], "optB88-vdW": [-1.33, -1.19, -1.17, -1.15], "RPBE": [-1.36, -1.22, -1.21, -1.19]}, "agreement": "The functionals agree on the sign at 300 °C, where they differ by up to 0.12 eV, or 10% of its mean size."}}, "decomposition_in_the_gas": {"method": "Single points in Gaussian bases in our DFT code, on PBE0-D3(BJ) structures, for the single steps that a search with the learned potential OrbMol-v2 found likeliest. Saddles have transition-state theory's rates, and bonds that break without one a ceiling, from rejoining at every collision. The rates are for 10 Pa of the vapour in 100 Pa of N2, and are forward ones alone, so less is lost where the products rejoin. Surfaces, chains and routes of several steps aren't counted, and can be far faster. Against 5 measured rates of silanes' and aluminium alkyls' eliminations at high pressure, the rates were off by a mean factor of 18.1 in ωB97M-V, 19.8 in PBE0-D3(BJ) and 86.0 in r²SCAN-D4. As free-energy barriers, in ωB97M-V, 8 differences between them of over 0.2 eV (0.68 on average) were 29% off, and 100% had the right sign. So ωB97M-V missed our pass mark (tenfold, with differences under 50% off and 85% right in sign). No transition metal's rate was checked, nor the slowing at low pressure. These rates aren't in the simulation.", "Rh(hfac)(CO)2": {"fastest_at_400_°C": "Rh(hfac)(CO)2 → Rh(hfac)(CO) + CO", "log10 of a ceiling on the calculated channels' forward rate per second at 200, 300 and 400 °C": {"ωB97M-V": [-3.6, 0.2, 2.9], "PBE0-D3(BJ)": [-6.6, -2.2, 0.8], "r²SCAN-D4": [-8.3, -3.6, -0.4], "ωB97M(2)": [-6.4, -2.1, 1.0], "CCSD(T)": [-5.9, -1.6, 1.3]}}, "HCHO": {"fastest_at_400_°C": "HCHO → CO + H2", "log10 of the calculated channels' forward rate per second at 200, 300 and 400 °C": {"ωB97M-V": [-27.2, -20.6, -16.0], "PBE0-D3(BJ)": [-26.6, -20.1, -15.5], "r²SCAN-D4": [-25.1, -18.9, -14.5], "ωB97M(2)": [-28.1, -21.3, -16.5], "CCSD(T)": [-27.1, -20.5, -15.9]}}}}, "simulated_growth": {"about": "Simulated every 25 °C. Growth is the metal's atoms a nm² in the last cycle, and counts from 0.15. It's unlimited, as in chemical vapour deposition, if it's over 30 or if a dose of the precursor by itself still deposits over a quarter as much after 200 to 1,900 s of it, on the shared steps, which lack any traps or routes that this cycle's add. That deposit may then still be changing, by tenfold or more. What one reactant deposits otherwise is named at about that share, and etching is a net loss of the metal. Such rates assume an endless supply of gas. Self-limited growth needn't be saturated, since the cycle may clear the residues that stop a reactant by itself. A window is where growth is self-limited, the metal's share of the deposit is within 9 at.% of the film's, the precursor doesn't go on depositing with its residues, and no foreign solid is named. One is named only if it's favoured at the end of every dose (in unlimited growth, of the precursor's), among the elements and the incomplete set of compounds, nearly all binary, that were calculated. The face also has to hold over one atom a nm² of each of its foreign elements, even if only in whole ligands, so a solid may be favoured within a window too. Of several, the one that gains most for each of its atoms is named, though another may be more stable. All four functionals put every checked deposition from a halide, a carbonyl or RuO4 too far uphill, by about half of its enthalpy's mean size, so a lack of growth, or etching, may be false even where they agree.", "doubt": "The precursor's carbon has no sink in the model's main runs, so any that stays shuts the face, and limits the growth by assumption. A lack of deposition by the precursor alone, or a window's upper end, is therefore no sign that it's stable. In the other limit, if its carbon can also become graphite with no barrier, which may be too easy, the precursor alone still stops up to 650 °C in rev-vdW-DF2. Other residues, or fragments that don't reach bare C, can still shut the face, so that is no sign of stability either. ", "rev-vdW-DF2": {"outcomes": {"50 to 225 °C": "no growth of Rh, with solid C favoured", "250 to 275 °C": "self-limited growth, with solid C favoured", "300 to 375 °C": "no growth of Rh, with solid C favoured", "400 °C": "self-limited growth, with solid C favoured", "425 to 600 °C": "self-limited growth", "625 to 650 °C": "self-limited growth, with solid C favoured"}, "°C": [100, 150, 200, 250, 300, 350, 400], "Rh in a cycle": [0, 0.025, 0.025, 0.3, 0, 0, 0.28], "Rh from the precursor alone, with no sink for its carbon": [0, 0, 0, 0, 0, 0, 0], "Rh from the precursor alone, if its residues can form solids, and its carbon graphite, with no barrier": [0, 0, 0, 0, 0, 0, 0], "still_changing_in_the_last_cycle": "150 °C", "earlier_cycles_that_did_grow_where_the_last_doesn't,_if_ten_or_more": {"175 °C": 20, "200 °C": 12, "225 °C": 14}, "C left in broken ligands by its first dose": [6.3, 7.3, 10, 12, 7.9, 7.4, 7.3], "at_225_°C_where_the_cycles_give_no_growth": {"left_on_each_nm2": {"CH*": 4.4, "CHC*": 2.1, "CH3C*": 0.3, "C2*": 0.14}, "most_limiting_step": "C2H2* → C2H2(g), in the dose and purge of HCHO. Its barrier on the bare face is 2.86 eV. Made ten times faster both ways, it raises the growth a few cycles later from 0.095 to 0.36, the most of 21 tried that pile up no residue. Over the last 20 of 200 more cycles the mean growth is 0.39 with that haste, and 0.095 without."}}, "r²SCAN+rVV10": {"outcomes": {"50 to 200 °C": "no growth of Rh, with solid C favoured", "225 to 325 °C": "self-limited growth, with solid C favoured", "350 to 425 °C": "no growth of Rh, with solid C favoured", "450 °C": "self-limited growth, with solid C favoured", "475 to 650 °C": "self-limited growth"}, "°C": [100, 150, 200, 250, 300, 350, 400], "Rh in a cycle": [0, 0.011, 0.077, 0.64, 2.5, 0, 0], "Rh from the precursor alone, with no sink for its carbon": [0.015, 0.0063, 0, 0, 0, 0, 0], "Rh from the precursor alone, if its residues can form solids, and its carbon graphite, with no barrier": [0.026, 0.0074, 0, 0, 0, 0, 0], "still_changing_in_the_last_cycle": "175 and 325 °C", "earlier_cycles_that_did_grow_where_the_last_doesn't,_if_ten_or_more": {"175 °C": 16, "200 °C": 30}, "C left in broken ligands by its first dose": [6.9, 7.1, 8.1, 12, 12, 7.8, 7.6], "at_200_°C_where_the_cycles_give_no_growth": {"left_on_each_nm2": {"CH3C*": 5.0, "CH*": 2.0, "CCO*": 0.64, "CO*": 0.38}, "most_limiting_step": "CH2CH* + H* → C2H4*, in the dose and purge of HCHO. Its barrier on the bare face is 0.62 eV. Made ten times faster both ways, it raises the growth a few cycles later from 0.077 to 0.2, the most of 19 tried that pile up no residue. Over the last 20 of 200 more cycles the mean growth is 0.28 with that haste, and 0.077 without."}}, "optB88-vdW": {"outcomes": {"50 to 200 °C": "no growth of Rh, with solid C favoured", "225 to 250 °C": "self-limited growth, with solid C favoured", "275 to 350 °C": "no growth of Rh, with solid C favoured", "375 to 400 °C": "self-limited growth, with solid C favoured", "425 to 475 °C": "self-limited growth", "500 to 650 °C": "self-limited growth, with solid C favoured"}, "°C": [100, 150, 200, 250, 300, 350, 400], "Rh in a cycle": [0, 0.026, 0.057, 0.58, 0, 0.0094, 1.8], "Rh from the precursor alone, with no sink for its carbon": [0, 0, 0, 0, 0, 0, 0], "Rh from the precursor alone, if its residues can form solids, and its carbon graphite, with no barrier": [0.0059, 0, 0, 0, 0, 0, 0], "still_changing_in_the_last_cycle": "150 °C", "earlier_cycles_that_did_grow_where_the_last_doesn't,_if_ten_or_more": {"150 °C": 35, "175 °C": 20, "200 °C": 17}, "C left in broken ligands by its first dose": [6.5, 8.0, 11, 11, 7.4, 7.2, 7.1], "at_200_°C_where_the_cycles_give_no_growth": {"left_on_each_nm2": {"CH3C*": 3.3, "CH*": 2.7, "CHC*": 1.1, "CH2C*": 0.28}, "most_limiting_step": "C2H2* → C2H2(g), in the dose and purge of HCHO. Its barrier on the bare face is 2.71 eV. Made ten times faster both ways, it raises the growth a few cycles later from 0.057 to 0.25, the most of 18 tried that pile up no residue. Over the last 20 of 200 more cycles the mean growth is 0.3 with that haste, and 0.057 without."}}, "RPBE": {"outcomes": {"50 to 650 °C": "no growth of Rh, with solid C favoured"}, "°C": [100, 150, 200, 250, 300, 350, 400], "Rh in a cycle": [0, 0, 0.0077, 0, 0, 0, 0], "Rh from the precursor alone, with no sink for its carbon": [0, 0, 0, 0, 0, 0, 0], "Rh from the precursor alone, if its residues can form solids, and its carbon graphite, with no barrier": [0, 0, 0, 0, 0, 0, 0], "C left in broken ligands by its first dose": [0.51, 0.56, 0.65, 1.6, 1.7, 1.5, 1.4], "at_400_°C_where_the_cycles_give_no_growth": {"left_on_each_nm2": {"C*": 2.6}, "most_limiting_step": "None was found within a few cycles, but making C2H2* → C2H2(g) ten times faster both ways helps later. Over the last 20 of 200 more cycles the mean growth is 0.0072 with that haste, and 0.0032 without. No other step was followed so long."}}, "rev-vdW-DF2, if every adsorbate crowds every other": {"50 to 250 °C": "no growth of Rh, with solid C favoured", "275 °C": "self-limited growth, with solid C favoured", "300 to 325 °C": "no growth of Rh, with solid C favoured", "350 to 400 °C": "self-limited growth, with solid C favoured", "425 to 625 °C": "self-limited growth", "650 °C": "self-limited growth, with solid C favoured"}}, "one_simulated_cycle": {"about": "Cycle 100 of rev-vdW-DF2's simulation at 275 °C, on each nm². Only the largest amounts are given.", "doses": [{"dose": "Rh(hfac)(CO)2", "gases_given_off_less_taken_up": {"CO(g)": 1.3, "Rh(hfac)(CO)2(g)": -0.67, "H2(g)": 0.67, "CF3CHO(g)": 0.076, "C2H2(g)": 0.0091}, "left_after_its_purge": {"CF*": 1.9, "CC(CF3)O*": 1.3, "CHC*": 1.1, "C2*": 0.92, "CH*": 0.91, "C*": 0.3}}, {"dose": "HCHO", "gases_given_off_less_taken_up": {"HCHO(g)": -100000, "CO(g)": 100000, "H2(g)": 100000, "CF3CHO(g)": 1.3, "C2H2(g)": 0.17, "C2H4(g)": 0.12, "CH4(g)": 0.064}, "left_after_its_purge": {"CH*": 2.2, "C*": 1.9, "CF*": 1.9, "CHC*": 0.53, "C2*": 0.31}}]}, "simulated_window_up_to_400_°C": {"rev-vdW-DF2": "none", "r²SCAN+rVV10": "none", "optB88-vdW": "none", "RPBE": "none", "agreement": "No functional has one.", "rev-vdW-DF2, if every adsorbate crowds every other": "none", "self-limited growth, without the window's other conditions": {"rev-vdW-DF2": "250 to 275 and 400 °C", "r²SCAN+rVV10": "225 to 325 °C", "optB88-vdW": "225 to 250 and 375 to 400 °C", "RPBE": "none"}}}